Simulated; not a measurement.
{"formula": "SrPa9O20", "space_group": "P-1", "property": "relaxed structure and formation energy", "method": {"name": "r²SCAN", "program": "dft", "known_error": "On compounds of Pa to Cm in our tests, with or without rVV10, it missed over 50 measured formation enthalpies by 0.07 to 0.08 eV per atom and 147 volumes by 2.2% on average. Its competing phases and elements may have used any of our builds. Put on one zero, their energies agreed within 0.13 meV per atom in nine of ten, but about one magnetic run in fifty ended in another state."}, "notes": ["A learned potential took the relaxation's first steps, and DFT finished it. No distortion of lower symmetry was looked for, except any that an order of spins or orbitals brings, so the crystal may be unstable against one.", "The values with spin–orbit coupling rest on a further run, with no atom moved and the spins started along c. All the others leave it out. With Pa to Cm we haven't tested the coupling's effect on the formation energy against measurement, and it can differ much between functionals and between programs.", "The hull is built from a list of measured and predicted phases of these elements, in the same method. Most of those were relaxed by a learned potential and then loosely by DFT, which in a few left the potential's cell as it was.", "In our tests the cohesive energies of Th to Cm missed by up to 1 eV per atom.", "A label such as Pa1 counts that element's sites, in the structure's order.", "The formation energy is relative to fcc Sr (ferromagnetic in r²SCAN, unlike the real metal; the moments lower that metal by about 8 meV per Sr atom), tetragonal Pa and O₂ molecules.", "Our list of phases has no other structure of this formula, so none was compared.", "Few compounds of Pa have been made, so a missing competing phase is likelier than usual.", "A partly filled 5f shell has several states in r²SCAN, and a calculation can end in one that is up to 0.1 eV per atom above the lowest, with another gap and another ranking of the magnetic orders.", "The moments on protactinium are the spins alone, without the orbital moment, which opposes the spin and is usually as large or larger. The real moments on protactinium, and their order, may be quite different, or they may vanish.", "Protactinium has no stable isotope, so this crystal is radioactive.", "r²SCAN can give a metal moments that are too large, or that the real one lacks, and can choose the wrong order."], "caution": "Some of these results are doubtful; see the notes after them.", "structure": {"cell": {"a": 6.72, "b": 7.741, "c": 8.676, "alpha": 103.14, "beta": 97.38, "gamma": 106.63}, "sites": [["Sr", "1a", 0, 0, 0], ["Pa", "1c", 0, 0.5, 0], ["Pa", "2i", 0.2006, 0.3991, 0.3984], ["Pa", "2i", 0.2001, 0.9014, 0.4001], ["Pa", "2i", 0.3978, 0.2992, 0.8019], ["Pa", "2i", 0.3989, 0.8012, 0.8006], ["O", "2i", 0.0495, 0.2395, 0.8393], ["O", "2i", 0.0527, 0.7035, 0.8371], ["O", "2i", 0.1456, 0.1714, 0.5483], ["O", "2i", 0.1485, 0.6745, 0.5405], ["O", "2i", 0.2635, 0.6291, 0.2493], ["O", "2i", 0.2683, 0.1316, 0.2648], ["O", "2i", 0.3549, 0.5738, 0.9518], ["O", "2i", 0.3682, 0.0808, 0.9425], ["O", "2i", 0.4402, 0.5189, 0.6487], ["O", "2i", 0.4431, 0.0251, 0.644]], "relaxed_in": "r²SCAN", "before_relaxation": {"source": "a guess, made by putting other elements into another crystal's structure, and relaxing or resizing it with learned potentials", "space_group": "P-1", "cell": {"a": 6.684, "b": 7.713, "c": 8.628, "alpha": 102.91, "beta": 97.42, "gamma": 106.76}, "sites": [["Sr", "1a", 0, 0, 0], ["Pa", "1c", 0, 0.5, 0], ["Pa", "2i", 0.2005, 0.3994, 0.3989], ["Pa", "2i", 0.2015, 0.9004, 0.3986], ["Pa", "2i", 0.3955, 0.2984, 0.7999], ["Pa", "2i", 0.3992, 0.8003, 0.8006], ["O", "2i", 0.0488, 0.2386, 0.8405], ["O", "2i", 0.0524, 0.7061, 0.8387], ["O", "2i", 0.1455, 0.1731, 0.5481], ["O", "2i", 0.1504, 0.6739, 0.5439], ["O", "2i", 0.2605, 0.6275, 0.2495], ["O", "2i", 0.2694, 0.1336, 0.2647], ["O", "2i", 0.3533, 0.5734, 0.9505], ["O", "2i", 0.3698, 0.0808, 0.9441], ["O", "2i", 0.4428, 0.5196, 0.6481], ["O", "2i", 0.4442, 0.0255, 0.6454]]}}, "values": {"formation_energy_eV_per_atom": -3.862, "energy_above_hull_meV_per_atom": 0, "cohesive_energy_eV_per_atom": 7.73, "band_gap_eV": 0.0, "states_at_fermi_level_per_eV_per_atom": 0.22, "unenhanced_sommerfeld_coefficient_mJ_per_K2_per_mol_of_atoms": 0.52, "density_g_per_cm3": 10.02, "volume_Å3_per_atom": 13.73, "magnetic_order": "ferromagnetic", "kind_of_order_is_decided_in_this_method": true, "net_moment_μB_per_formula_unit": 7.0, "formation_energy_with_spin_orbit_eV_per_atom": -3.875, "band_gap_with_spin_orbit_eV": 0.0, "states_at_fermi_level_with_spin_orbit_per_eV_per_atom": 0.51, "dimensions_of_bonding": 3, "is_polar": false, "nearest_neighbours_Å": {"Pa–O": 2.28, "Sr–O": 2.52}, "neighbours": {"Sr": "8 O at 2.52 to 2.55 Å [SrO₈ cube]", "Pa1, Pa2, Pa3 and Pa5": "8 O at 2.30 to 2.44 Å [PaO₈ cube]", "Pa4": "8 O at 2.28 to 2.40 Å [PaO₈ cube]", "O1, O2, O6 and O8": "3 Pa at 2.28 to 2.37 Å and 1 Sr at 2.52 to 2.55 Å", "O3, O4, O5, O7, O9 and O10": "4 Pa at 2.31 to 2.44 Å"}, "shortest_distances_of_other_pairs_Å": {"Pa–Pa": 3.85, "Sr–Pa": 3.86}, "lowest_mixture_of_other_formulas": [{"formula": "Sr2Pa11O26", "space_group": "P-1", "share_of_atoms": 0.65, "formation_energy_eV_per_atom": -3.867, "structure_is_by_analogy": true}, {"formula": "PaO2", "space_group": "Fm-3m", "share_of_atoms": 0.35, "formation_energy_eV_per_atom": -3.833, "structure_is_from": "the Materials Project"}], "energy_above_that_mixture_meV_per_atom": -7}, "notes_on_the_results": {"notes": ["The states at the Fermi level are averaged over about 0.1 eV. Its bands overlap so little that this average may be what gives it most of them, so they and the Sommerfeld coefficient are only rough.", "Through its 8 O, Sr shares edges with 12 Pa. Through their 8 O, Pa1 and Pa5 each share edges with 2 Sr and 10 Pa. Through their 8 O, Pa2 to Pa4 each share edges with 1 Sr and 11 Pa.", "The relaxed crystal is itself among the listed phases, one built by analogy with a form of CeTh₉O₂₀.", "It has no gap, as the valence and conduction bands overlap, by at least 0.03 eV. r²SCAN puts the filled 5f levels of protactinium too high and the empty ones too low, which can close a gap, and then makes its magnetic order unreliable. Such salts are usually insulators, so the real crystal may well have a gap.", "With spin–orbit coupling it has no gap, as the valence and conduction bands, of both spins together, overlap by at least 0.07 eV. Without it there is none, as they overlap by at least 0.03 eV. The two overlaps come from different k-points, so a change in them needn't all be the coupling's. Spin–orbit coupling's change in the states at the Fermi level is so large that it may come from a sharp peak in the density of states, and is then unreliable."]}, "run_times": {"relaxation_and_ground_state": ["The learned potential PET-MAD, first guess at the structure, which DFT may not use (30 atoms): 26 s on 4 vCPUs (AMD EPYC).", "r²SCAN single point, 57 runs: from 18 s (30 atoms, 80 k-points, spin-polarised, light settings) to 14 min (60 atoms, 256 k-points, spin-polarised) on 16 vCPUs, summing to 2.0 h.", "r²SCAN single point (120 atoms, 128 k-points, spin-polarised): 21 min on 32 vCPUs (Intel Xeon).", "r²SCAN relaxation, 6 runs (spin-polarised): from 2.9 min (30 atoms, 120 k-points, 5 steps) to 27 min (120 atoms, 30 k-points, 5 steps) on 16 vCPUs, summing to 59 min.", "r²SCAN single point (30 atoms, 80 k-points, spin-polarised, light settings): 3.1 min on 16 vCPUs (AMD EPYC).", "r²SCAN single point with band energies, 6 runs (30 atoms, 512 k-points, spin-polarised): from 4.3 min (bands at 67 k-points) to 11 min (bands at 157 k-points) on 16 vCPUs, summing to 43 min.", "r²SCAN single point with density of states (30 atoms, 60 k-points, 480-point k-mesh for the density of states, spin-polarised): 10 min on 16 vCPUs (Intel Xeon).", "r²SCAN+SOC single point with density of states (30 atoms, 60 k-points, 480-point k-mesh for the density of states): 2.9 min on 16 vCPUs (AMD EPYC).", "r²SCAN+SOC single point with band energies (30 atoms, 60 k-points, bands at 21 k-points): 3.0 min on 16 vCPUs (AMD EPYC).", "Together these used 75 vCPU-hours."]}}